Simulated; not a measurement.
{"formula": "TiNiGa", "space_group": "P6_3/mmc", "property": "magnetic ordering temperature, exchange couplings and magnons", "method": {"name": "r²SCAN linear response, with a classical Monte Carlo", "program": "The DFT code and UppASD 6.0.2"}, "notes": ["The spins are turned slightly, with all the electrons free to relax, and the energy is mapped on E = −Σ J e·e over pairs of unit vectors, so a positive J favours parallel spins.", "The model leaves out anisotropy, which can hold a collinear order against a small gain.", "The Curie–Weiss temperature is much rougher than an ordering temperature, and can have the wrong sign where couplings compete.", "A coupling's neighbours are the number of such pairs that an atom of its first site has, on average.", "The remaining notes are on the crystal's structure and ground state.", "r²SCAN can give a metal moments that are too large, or that the real one lacks, and can choose the wrong order."], "caution": "Some of these results are doubtful; see the notes after them.", "structure": {"cell": {"a": 4.167, "c": 5.419}, "sites": [["Ti", "2a", 0, 0, 0], ["Ni", "2c", "1/3", "2/3", 0.25], ["Ga", "2d", "1/3", "2/3", 0.75]], "relaxed_in": "r²SCAN", "starting_structure": "a calculated one from the Alexandria database"}, "values": {"neel_temperature_K": null, "mean_field_temperature_K": null, "curie_weiss_temperature_K": 39, "model_keeps_the_order": false, "magnon_bandwidth_meV": null, "mean_spins_with_what_they_induce_μB": {"Ti": 0.55}, "chief_couplings": [{"pair": "Ti–Ti", "distance_Å": 2.71, "neighbours": 1, "spins": "parallel", "J_meV": 17.3}, {"pair": "Ti–Ti", "distance_Å": 2.71, "neighbours": 1, "spins": "opposed", "J_meV": 10.3}, {"pair": "Ti–Ti", "distance_Å": 4.17, "neighbours": 6, "spins": "parallel", "J_meV": 0.4}, {"pair": "Ti–Ti", "distance_Å": 4.97, "neighbours": 6, "spins": "parallel", "J_meV": -0.3}, {"pair": "Ti–Ti", "distance_Å": 4.97, "neighbours": 6, "spins": "opposed", "J_meV": 0.14}, {"pair": "Ti–Ti", "distance_Å": 5.42, "neighbours": 2, "spins": "opposed", "J_meV": -10.8}, {"pair": "Ti–Ti", "distance_Å": 8.13, "neighbours": 1, "spins": "parallel", "J_meV": -4.4}, {"pair": "Ti–Ti", "distance_Å": 8.13, "neighbours": 1, "spins": "opposed", "J_meV": 1.8}, {"pair": "Ti–Ti", "distance_Å": 10.84, "neighbours": 2, "spins": "parallel", "J_meV": 3.1}, {"pair": "Ti–Ti", "distance_Å": 13.55, "neighbours": 1, "spins": "opposed", "J_meV": 1.4}, {"pair": "Ti–Ti", "distance_Å": 13.55, "neighbours": 1, "spins": "parallel", "J_meV": -1.1}]}, "ground_state": {"method": "r²SCAN", "program": "dft", "energy_above_hull_meV_per_atom": 29, "magnetic_order": "antiferromagnetic"}, "notes_on_the_results": {"notes": ["In this calculation it is a metal. The moment on Ni (0.14 μB) counts as induced, and not as a spin. Induced moments are by Hirshfeld's partitioning.", "All of one atom's couplings add up to: Ti +25.8 meV. In such a sum each counts as positive where it favours this order. The model fades them out between 12 and 24 Å, and each sum is of the faded ones, though the chief couplings are given whole. Pairs that the crystal's symmetry relates have different couplings in this order, which no Heisenberg model on a rigid lattice would give. One cause may be that the order strains the cell, so that the pairs' lengths differ from those listed by up to 0.04 Å. The couplings are therefore averaged, and then add up to: Ti +31.7 meV. In the model, parallel spins lie 11 meV per spin above this order, with the structure held.", "Cooled in UppASD, the model ends in a spiral or canted state, 2.4 meV per spin below this order. That gain is 13.1% of the cooled state's energy. In that state the Ti–Ti pairs at 2.71 Å that are opposed in this order have a mean cosine of +0.17, and the Ti–Ti pairs at 2.71 Å that are parallel in this order have a mean cosine of +0.17. That is for the averaged couplings. With those that were calculated, a small turn lowers this order's energy markedly, so a canted state or another order may lie lower.", "In a classical Monte Carlo (UppASD) the cooled state orders at 63 K, against 138 K in mean field. Since that state isn't the collinear order that was calculated, neither of its temperatures is given as a value. Couplings from small turns may not hold so far from the calculated order, so they suggest only that turning some spins would lower it. Its couplings of over a twentieth of the strongest join the spins only into chains. The Monte Carlo's figure then rests on what little holds the order together, and on the shape of the sample that was simulated, so it isn't given as a value. Whether and where the real crystal orders would also depend on quantum fluctuations and on the anisotropy, which is left out.", "The response is on a k-mesh of 720 points, with a smearing of 0.1 eV.", "A metal's distant couplings converge slowly. In our test on 142 metals of up to 16 atoms, by the force theorem, a k-mesh 1.5 times as fine, with the couplings faded out by 36 Å, changed the mean-field temperature by a median 1%. It changed those stiffnesses and magnon speeds that we would give as values by a median 3%, and one in ten by over 14%, and it reversed the order's stability against small turns in 9 of the metals.", "The remaining notes are on the crystal's structure and ground state.", "The crystal lies 29 meV per atom above another structure of this formula, a measured one (COD 1522447) in space group P-62m.", "In its magnetic order, a distortion shifts atoms by up to 0.02 Å, which is averaged out in the structure that is given."]}, "run_times": {"this_property": ["r²SCAN single point (12 atoms, 147 k-points, spin-polarised, light settings): 13 s on 4 vCPUs (AMD EPYC).", "r²SCAN single point with exchange couplings (12 atoms, 720 k-points, spin-polarised): 11 min on 16 vCPUs (Intel Xeon).", "UppASD, classical Heisenberg Monte Carlo temperature scan with the model's ground state (4 spins and 2,840 couplings per cell, supercells of some thousands of spins): 6.0 min on 4 vCPUs (AMD EPYC).", "Together these used 3.5 vCPU-hours."]}}